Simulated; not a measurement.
{"property": "charge levels of a point defect", "host": "rutile GeO₂", "formula": "GeO2", "space_group": "P4_2/mnm", "defect": "a vacancy of O", "symbol": "v_O", "method": "The defects' values and the gaps are calculated by DFT, and not measured. The main ones are the hybrid HSE06's, with PBE0's and r²SCAN's beside them where those were obtained. The program is the DFT code, a plane-wave PAW code, at 420 eV, with one mean-value k-point in each supercell. In every functional the cell is held at r²SCAN's lattice, and the host's sites and the distances between them are r²SCAN's. At each charge r²SCAN relaxed many starts in the small cell (sites, bonds made or broken, spins and random moves), and the best of those in the main cell. HSE06 then relaxed the best few at the charges that might be stable, with further starts where a carrier might settle on one atom. PBE0, whose gap is wider, relaxed HSE06's lowest states again. Charged cells have Kumagai and Oba's correction (Phys. Rev. B 89, 195205), by our own code, with the static permittivity. Band edges are the perfect crystal's in the same functional, a hybrid's from a coarse mesh plus r²SCAN's change to a fine one, and they aren't shifted to the measured gap. As a check of the size, r²SCAN's lowest structures were relaxed again in the large cell. There is no spin–orbit coupling, dispersion term or vibrational energy. Each run's spin is collinear and fixed. Open shells with no net spin were tried only on dangling bonds in a covalent crystal, or where some moments had turned over by themselves. Holes on separate anions were mostly tried only with parallel spins, so their net spin is undecided.", "known_error": "Against 60 measured levels of pairs, most of them in Si and none a deep one in an oxide, this method's HSE06 missed by 0.09 eV on average and by at most 0.42, so close levels or spins may be in the wrong order, and 14 of the 60 came out metastable or at or beyond a band's edge. Against 18 measured binding energies HSE06 missed by 0.21 eV on average and by at most 0.74, nearly always binding too strongly. Other functionals' values weren't checked against measurements. Levels in wide-gap oxides and nitrides are probably less sure, since they move with the share of exact exchange. The large cell moved about 95% of r²SCAN's levels and bindings by 0.09 eV or less, though it tends to move a layered host's further. Searching 61 defects again, with three times the random moves, found a lower state in HSE06 for 5 of them, by 0.2 to 0.5 eV, and at 7 of 183 stable charges.", "definitions": "Each charge has the lowest sites, shape and spin that were found for it, so a level may join states on unlike sites. Levels are thermodynamic. Stable charges, structures and unlabelled values are HSE06's. A level at or just beyond an edge is of a localised state, and may lie inside the real gap, above all where HSE06's is too narrow. Another functional's values are for the same charges, from its own valence band, and may lie outside its own gap. They're left out where no such state was obtained in it, or its lowest isn't counted. A state isn't counted if a carrier has over 30% of its weight spread on the far half of the atoms, so shallow, hydrogen-like levels are missing, and such a donor or acceptor shows as charged across the gap. Nor is one in which the host breaks down at an extreme charge, by joining its anions with more holes than the parts bring or by further atoms leaving their sites, though most that have a milder charge's shape do count, as do most pairs with v_O at +2. Such states weren't searched in full. A state's energy is its cell's less the perfect cell's, with its electrons exchanged at the valence band's top and no reservoir for its atoms. Its nearest atoms are in Å from its middle. An atom's moment is the spin in its share of the cell, which can be a neighbour's dangling bond's. A small v is a vacancy.", "notes_with_values_in_HSE06_unless_they_name_another_method": [], "band_gap_eV": {"HSE06": 3.74, "PBE0": 4.47, "r2SCAN": 2.52}, "stable_charges_in_HSE06": [2, 0], "charge_transition_levels": [{"transition": "(+2/0)", "above_valence_band_eV": {"HSE06": 2.63, "PBE0": 3.02, "r2SCAN": 1.64, "r2SCAN_in_the_large_cell": 1.67}, "below_conduction_band_in_HSE06_eV": 1.11}], "levels_of_metastable_charges_between": [{"transition": "(+2/+1)", "above_valence_band_eV": {"HSE06": 2.74, "PBE0": 3.14, "r2SCAN": 1.69, "r2SCAN_in_the_large_cell": 1.75}, "below_conduction_band_in_HSE06_eV": 1.0}, {"transition": "(+1/0)", "above_valence_band_eV": {"HSE06": 2.52, "PBE0": 2.9, "r2SCAN": 1.58, "r2SCAN_in_the_large_cell": 1.6}, "below_conduction_band_in_HSE06_eV": 1.22}], "states": [{"method": "HSE06", "charge": 2, "stable_for_fermi_levels_eV": [0.0, 2.63], "net_spin_μB": 0, "structure": "A 3-fold site of O is empty.", "energy_eV": {"HSE06": 564.343}, "of_which_Kumagai_Oba_correction_eV": 0.409, "nearest_atoms": ["Ge -0.97 -0.97 -1.60", "Ge -0.97 -0.97 1.60", "Ge 1.53 1.53 0.00", "O -1.56 -1.56 0.00", "O 0.46 2.13 1.38", "O 2.13 0.46 1.38", "O 2.13 0.46 -1.39", "O 0.46 2.13 -1.38", "O -2.14 0.49 -1.43", "O 0.49 -2.14 -1.43", "O -2.14 0.49 1.43", "O 0.49 -2.14 1.43"]}, {"method": "HSE06", "charge": 1, "stable_for_fermi_levels_eV": null, "net_spin_μB": 1, "structure": "A 3-fold site of O is empty. Its largest moments, in μB, are 0.22 on Ge, 0.22 on Ge and 0.10 on O.", "energy_eV": {"HSE06": 567.082}, "of_which_Kumagai_Oba_correction_eV": 0.069}, {"method": "HSE06", "charge": 0, "stable_for_fermi_levels_eV": [2.63, 3.74], "net_spin_μB": 0, "structure": "A 3-fold site of O is empty.", "energy_eV": {"HSE06": 569.598}, "of_which_Kumagai_Oba_correction_eV": 0, "nearest_atoms": ["Ge 0.82 0.82 -1.33", "Ge 0.82 0.82 1.33", "Ge -1.47 -1.47 0.00", "O 1.78 1.78 0.00", "O -0.47 -2.16 1.40", "O -2.16 -0.47 1.40", "O -0.47 -2.16 -1.40", "O -2.16 -0.47 -1.40"], "next_state_found": {"method": "HSE06", "higher_by_eV": {"HSE06": 0.27}, "net_spin_μB": 0, "structure": "A 3-fold site of O is empty. Of the host's other atoms, these have drawn apart: Ge–O from 1.91 to 2.49 Å."}}, {"method": "HSE06", "charge": -1, "stable_for_fermi_levels_eV": null, "net_spin_μB": 1, "structure": "A 3-fold site of O is empty. Of the host's other atoms, these have drawn together: Ge–Ge from 3.43 to 2.75 Å and Ge–Ge from 3.43 to 2.75 Å. Of the host's other atoms, these have drawn apart: O–Ge from 1.91 to 2.73 Å. Its largest moments, in μB, are 0.25 on Ge and 0.25 on Ge.", "energy_eV": {"HSE06": 574.152}, "of_which_Kumagai_Oba_correction_eV": 0.185}], "search": {"charges_tried": [-2, -1, 0, 1, 2], "r2SCAN_relaxations_in_the_small_cell": 278, "r2SCAN_relaxations_in_the_main_cell": 24, "HSE06_relaxations": 5}, "host_crystal": {"lattice": "relaxed in r²SCAN", "primitive_cell_Å": ["0.0000 0.0000 2.8698", "4.4105 0.0000 0.0000", "0.0000 4.4105 0.0000"], "atoms_Å": ["Ge 0.0000 0.0000 0.0000", "Ge 2.2052 2.2052 1.4349", "O 1.3496 1.3496 0.0000", "O 3.0609 3.0609 0.0000", "O 0.8556 3.5549 1.4349", "O 3.5549 0.8556 1.4349"], "static_permittivity_in_r2SCAN_xx_yy_zz": [14.1, 14.1, 10.4], "supercells": {"small": {"atoms": 84, "nearest_image_Å": 9.7}, "main": {"atoms": 144, "nearest_image_Å": 12.3, "matrix": [[3, 0, 2], [-3, 2, 0], [-3, 0, 2]], "k_point": [0.23, -0.23, 0.25]}, "large": {"atoms": 360, "nearest_image_Å": 16.4}}}, "run_times": ["search of many r²SCAN relaxations, four at a time, in the small cell, 5 runs (83 atoms): 605 to 1,173 s each on 16 vCPUs (AMD EPYC).", "r²SCAN relaxation, in the main cell, 25 runs: 38 to 289 s each on 8 vCPUs (AMD EPYC).", "HSE06 band edges, in the primitive cell (6 atoms): 9 s on 32 vCPUs (AMD EPYC).", "r²SCAN band edges, in the primitive cell, 2 runs (6 atoms): 5 to 11 s each on 32 vCPUs (AMD EPYC).", "HSE06 relaxation, in the main cell, 6 runs: 5 to 9 s each on one H100.", "r²SCAN relaxation, in the large cell, 4 runs: 5 to 9 s each on one H100.", "PBE0 relaxation, in the main cell, 4 runs: 5 to 8 s each on one H100.", "PBE0 band edges, in the primitive cell (6 atoms): 12 s on 32 vCPUs (AMD EPYC)."]}